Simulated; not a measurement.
{"formula": "Sr2Zr3O8", "space_group": "C2/m", "property": "quasiparticle band gap", "method": {"name": "G₀W₀ from r²SCAN, without phonons or spin–orbit coupling, but for the values that name the coupling", "program": "dft", "known_error": "In our tests on 47 oxides of early transition metals, G₀W₀ from r²SCAN was nearly always too wide: by 0.3 eV on average against ten band gaps, and by 1.2 against 37 edges of absorption. With Ti, V or Cr that is probably partly because our basis is incomplete."}, "notes": ["For the gap with spin–orbit coupling, each band edge is moved as the coupling moves it in r²SCAN.", "Excitons absorb light below this gap: by some tens of meV in a covalent semiconductor, by up to several tenths of an eV in an oxide, and by 1 to 4 eV where molecular ions or separate groups, such as NO₂⁻ or VO₄³⁻, hold them.", "The DFT code gives the quasiparticle levels, and our own scripts extrapolate them in plane waves and k-points and interpolate them onto a denser mesh of k-points.", "Coordinates of k are in the reciprocal axes of the conventional cell."], "structure": {"cell": {"a": 11.857, "b": 6.581, "c": 5.492, "beta": 110.93}, "sites": [["Sr", "4i", 0.2801, 0, 0.842], ["Zr", "2a", 0, 0, 0], ["Zr", "4h", 0, 0.2631, 0.5], ["O", "4i", 0.0966, 0, 0.4079], ["O", "4i", 0.3972, 0, 0.5465], ["O", "8j", 0.1037, 0.2163, 0.8916]], "relaxed_in": "r²SCAN", "starting_structure": "a guess, made by putting other elements into a structure that a learned potential had relaxed, and scaling its cell"}, "values": {"band_gap_eV": 6.29, "gap_type": "indirect", "valence_top_at": "near k = (0, 0.5, 0.5)", "conduction_bottom_at": "zone-boundary point k = (0, 0, 0.5)", "least_direct_gap_eV": 6.46, "least_direct_gap_at": "near k = (0.28, 0.01, −0.49)", "numerical_error_eV": 0.08, "quasiparticle_weight_at_valence_top": 0.77, "quasiparticle_weight_at_conduction_bottom": 0.82, "gap_between_the_same_states_in_r²SCAN_eV": 4.43, "gap_between_the_same_states_with_bare_exchange_eV": 14.7, "band_gap_with_spin_orbit_eV": 6.29, "least_direct_gap_with_spin_orbit_eV": 6.46}, "ground_state": {"method": "r²SCAN", "program": "dft", "energy_above_hull_meV_per_atom": 62, "band_gap_eV": 4.43, "magnetic_order": "none"}, "notes_on_the_results": {"notes": ["On 30 k-points, with the screening and the empty bands cut off at 100 eV, G₀W₀'s gap is an unconverged 5.92 eV. Extrapolating the mesh, from 16 and 30 points, changes that by +0.01 eV. Extrapolating the basis, by runs with harder PAW files and cutoffs of up to 260 eV on a coarser mesh, and by a remainder that is fitted to higher cutoffs in small cells, changes it by +0.36 eV. An edge lies between the mesh's points, where the correction is interpolated. The numerical error is about ±0.08 eV, mostly from the basis.", "Spin–orbit coupling changes r²SCAN's gap by under 0.02 eV."]}, "run_times": {"this_property": ["G₀W₀@r²SCAN quasiparticle energies with their ground state, 4 runs (13 atoms): from 15 s (6 k-points, 507 bands, 100 eV screening cutoff) to 43 s (6 k-points, 1,015 bands, 165 eV screening cutoff) on 4 vCPUs (AMD EPYC), summing to 1.8 min.", "G₀W₀@r²SCAN quasiparticle energies with their ground state, 2 runs (13 atoms): 20 s (30 k-points, 507 bands, 100 eV screening cutoff) and 52 s (6 k-points, 1,957 bands, 260 eV screening cutoff) on 16 vCPUs (AMD EPYC).", "r²SCAN single point with band energies, 2 runs (13 atoms, 48 k-points): 8 s (bands at 1 k-point) and 9 s (bands at 13 k-points) on 4 vCPUs (AMD EPYC).", "r²SCAN+SOC single point with band energies (13 atoms, 48 k-points, with a search for the band edges over many further k-points): 16 s on 16 vCPUs (AMD EPYC).", "Together these used 32 vCPU-minutes."]}}